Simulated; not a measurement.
{"material": "A free film of polar orthorhombic (Pca2₁) HfO2 with (010) faces, 2 layers of cations thick, at its crystal's own lattice, with 2 × (H2O taken up) on each face of the cell", "series": ["A free film of polar orthorhombic (Pca2₁) HfO2 with (010) faces, 2 layers of cations thick, at its crystal's own lattice, with both faces ended alike. What changes is the ending.", "A free film of polar orthorhombic (Pca2₁) HfO2 with (010) faces, at its crystal's own lattice, with 2 × (H2O taken up) on each face of the cell. What changes is the thickness.", "A free film of HfO2 with faces that come from the fluorite cube's {100}, 2 layers of cations thick, at its crystal's own lattice, with 2 × (H2O taken up) on each face of the cell. What changes is the phase and its face.", "A free film of a compound in the phase polar orthorhombic (Pca2₁) with (010) faces, 2 layers of cations thick, at its crystal's own lattice, with 2 × (H2O taken up) on each face of the cell. What changes is the compound."], "method": "Plane-wave PAW DFT in VASP 6.6.1, with static nuclei and a 600 eV cutoff, on a neutral periodic film of Hf4O12H8 with 14 Å of vacuum and a dipole correction. It was cut from the crystal's r²SCAN+rVV10 structure (indexed on a cell of 5.225, 5.015 and 5.038 Å at 90.0°, 90.0° and 90.0°), with a face of 5.038 × 5.225 Å at 90.0°. Energies are on a 2×2 k-mesh that is shifted off Γ. Levels are on a 2×2 one with Γ, which can miss a band's edge, and so are HSE06's energies, as differences from r²SCAN+rVV10's. One-shot HSE06 is HSE06's energy and levels on r²SCAN+rVV10's orbitals, without self-consistency. There is no vibrational energy, substrate or electrode. The learned potential PET-MAD, with an electrostatic term of ours, relaxed 740 arrangements of a face on 2 cuts of the crystal, with the inside held, and then 64 whole films. It also relaxed 8 starts made from the forms that like films take at another thickness or strain, in a smaller cell or in a like compound. With steps from PET-MAD, r²SCAN+rVV10 relaxed 8 structures, and this is the lowest that keeps the phase. The others ended +0.01, +0.07, +0.14, -0.15, +0.18, +0.24 and +0.30 eV from it. No larger cell was searched, and no other phase unless this film or a like one fell into it. Every atom was free, with no symmetry. The other functionals' values are single points on that structure and on its crystal's. By our own marks, a film keeps its phase if at most a twentieth of its middle layers' bonds break, as few are new, and as vectors they lie within 0.35 Å of the crystal's on average. A bond that moves by over 1.2 Å counts as broken. Though they pass these marks, we count 2 of its relaxed structures as having left the phase, since the symmetry, within 0.2 Å and apart from any hydrogen, forbids a polarisation along the crystal's.", "known_errors": ["r²SCAN+rVV10's adsorption energies of water, with no vibrations, against 10 heats measured on oxides' powders: 39% off on average (our mark is 25%), and 10 are too large in size; the changes between them are 59% off (mark 50%), and 26 of 33 go the right way. This missed our marks.", "r²SCAN+rVV10's adsorption energies of water and ammonia, with no vibrations, against 6 from thermal desorption off single faces of TiO2 and MgO: 24% off on average (our mark is 25%), and 5 are too large in size; the changes between them are 40% off (mark 50%), and 6 of 6 go the right way. This met our marks.", "r²SCAN+rVV10's surface energies with water, against 7 measured on powders: 62% off on average (our mark is 25%), and 0 are too large in size; the changes between them are 92% off (mark 50%), and 13 of 17 go the right way. This missed our marks.", "The crystals' ionisation energies in HSE06, one-shot or self-consistent, against 9 from photoemission on oxides and GaN: 7% off on average (our mark is 10%), and 3 are too large in size; the changes between them are 71% off (mark 50%), and 24 of 27 go the right way. This missed our marks.", "A search with twice the effort, from another seed, found a lower form, by over 0.02 J/m², in 3 of 34 films with an ending or moved ions that keep their phase. The largest gain was 0.09 J/m², or 8% of their mean surface energy.", "The records give the forms so found, but a film with no such start may have missed as much.", "With hydrogen on the faces, the levels depend on which of several nearly tied arrangements is lowest. In 33 of our first 94 watered films with several forms, those within 0.1 eV of each other differed by over 0.5 eV in the vacuum's step, and by up to 1.9 eV, or 30% of an ionisation energy.", "In PBEsol, Quantum ESPRESSO's energies for each area differ from VASP's by 1.1% on average, in 82 of our bare films.", "On average over the 348 of our bare HfO2 films that had both, one-shot HSE06 differs from self-consistent HSE06 by 0.3% in the energy for each area, +0.05 eV (+0.6%) in the ionisation energy and +0.13 eV (+2.5%) in the gap.", "Another code, our DFT code, with its own PAW files, puts the polar, antipolar and tetragonal crystals' r²SCAN+rVV10 energies over the monoclinic's within 2.1 meV per cation of VASP's, and within 3.5%."], "doubts": ["Some of these results are doubtful; see the notes after them."], "thickness_at_the_crystal's_density_nm": 0.5, "r²SCAN+rVV10_phase": "Of the 12 bonds that its middle has as cut, it has broken 0, and it has made 0 new. As vectors they lie 0.29 Å from the crystal's. The coordination there is 6.7. So it passes our marks. It is only metastable, as another film that was found lies 0.15 eV a cell (39 meV per cation) lower in r²SCAN+rVV10, at the same lattice. Of the 12 bonds that that one's middle has as cut, it has broken 2, and it has made 2 new. As vectors they lie 0.81 Å from the crystal's. The coordination there is 6.7. So it has left its phase, as it was cut.", "energies": {"about": "The film's energy over that of its crystal and the gases, for the area of its two faces, so it's their mean. The cell takes up 4 H2O, as free molecules at 0 K.", "excess_energy_J_per_m2": {"r²SCAN+rVV10": -0.148, "r²SCAN": -0.183, "PBEsol": -0.217, "LDA": -0.546, "one-shot HSE06": -0.052, "HSE06": -0.057}, "the_compound's_usual_phase": "monoclinic (P2₁/c)", "the_film's_energy_over_that_phase's_crystal_and_the_gases_meV_per_cation": {"r²SCAN+rVV10": -77.0, "r²SCAN": -88.8, "PBEsol": -117.9, "LDA": -400.1, "one-shot HSE06": 29.5, "HSE06": 25.5}, "its_own_crystal's_part_of_that_meV_per_cation": {"r²SCAN+rVV10": 44.8, "r²SCAN": 61.7, "PBEsol": 60.0, "LDA": 48.6, "one-shot HSE06": 71.9, "HSE06": 72.4}, "coverage": "7.60 × (H2O taken up) per nm²", "energy_of_the_change_from_the_bare_film_eV": {"for": "each (H2O taken up)", "r²SCAN+rVV10": -1.922, "r²SCAN": -1.757, "PBEsol": -1.651, "LDA": -2.098, "one-shot HSE06": -1.52, "HSE06": -1.52, "methods_agree_on_the_sign": "yes"}}, "r²SCAN+rVV10_stress": {"about": "The film's stress beyond its crystal's, as the mean of its two faces. It's positive where a face would shrink, and x is along the cell's first axis.", "excess_stress_N_per_m": {"xx": -1.0, "yy": -0.81, "xy": 0.0}}, "levels_eV": {"the_top's_vacuum_over_the_bottom's": {"r²SCAN+rVV10": 0.0, "r²SCAN": 0.0, "PBEsol": 0.0, "LDA": 0.0, "HSE06": 0.0}, "about_the_edges": "Against the vacuum beside each face. The film's own edges are its last filled and first empty levels, wherever in the film they lie. The crystal's edges are those of the bulk, placed by the mean potential at the middle layers' cations, so they leave out surface states and confinement.", "the_film's_own_edges": {"r²SCAN+rVV10": {"top": {"ionisation_energy": 5.52, "electron_affinity": 0.74}, "bottom": {"ionisation_energy": 5.52, "electron_affinity": 0.74}, "gap": 4.78}, "one-shot HSE06": {"top": {"ionisation_energy": 6.29, "electron_affinity": 0.76}, "bottom": {"ionisation_energy": 6.29, "electron_affinity": 0.75}, "gap": 5.53}, "HSE06": {"top": {"ionisation_energy": 6.24, "electron_affinity": 0.77}, "bottom": {"ionisation_energy": 6.24, "electron_affinity": 0.77}, "gap": 5.47}}, "the_crystal's_edges": {"r²SCAN+rVV10": {"top": {"ionisation_energy": 5.58, "electron_affinity": 0.58}, "bottom": {"ionisation_energy": 5.58, "electron_affinity": 0.57}, "gap": 5.01}, "one-shot HSE06": {"top": {"ionisation_energy": 6.34, "electron_affinity": 0.06}, "bottom": {"ionisation_energy": 6.34, "electron_affinity": 0.06}, "gap": 6.27}, "HSE06": {"top": {"ionisation_energy": 6.3, "electron_affinity": 0.12}, "bottom": {"ionisation_energy": 6.3, "electron_affinity": 0.12}, "gap": 6.18}}, "change_in_the_crystal's_ionisation_energy_from_the_bare_film_as_the_faces'_mean": {"r²SCAN+rVV10": -1.93, "one-shot HSE06": -1.93, "HSE06": -1.98, "methods_agree_on_the_sign": "yes"}}, "r²SCAN+rVV10_structure": {"about": "Coordinations are Hoppe's effective ones, with their weighted bond lengths. An anion's charge is Bader's, with its hydrogens'. A face's anions are those down to 1.2 Å under its outer layer of cations.", "space_group_within_0.05_A": "P2_1", "its_cut_leaves_two_like_faces": true, "the_crystal": {"coordination": 6.8, "bond_A": 2.131, "bader_charge_e": 2.66, "anions": ["4 O on 3 cations at 2.10 Å, -1.32 e", "4 O on 4 cations at 2.17 Å, -1.34 e"]}, "layers_of_cations_from_the_top": {"coordination": [6.7, 6.7], "bond_A": [2.133, 2.133], "bader_charge_e": [2.68, 2.68]}, "spacings_between_them_A": [2.628], "their_changes_from_the_crystal's_percent": [-2.2], "each_face's_anions_and_any_foreign_ones_inside": {"top": ["2 O on 3 cations at 2.10 Å, -1.31 e", "4 OH on 2 cations at 2.19 Å, -0.69 e"], "bottom": ["2 O on 3 cations at 2.10 Å, -1.31 e", "4 OH on 2 cations at 2.19 Å, -0.69 e"]}, "cell_A": [[5.038, 0.0, 0.0], [0.0, 5.225, 0.0], [0.0, 0.0, 20.9]], "fractional_positions": {"H": "0.4780 0.2689 0.6642; 0.5005 0.7524 0.6538; 0.8041 0.0295 0.6254; 0.1941 0.5511 0.6201; 0.6940 0.4504 0.3800; 0.3040 0.9721 0.3746; 0.0003 0.2491 0.3462; 0.9778 0.7326 0.3358", "O": "0.4326 0.3345 0.6227; 0.9338 0.1686 0.6188; 0.5592 0.8211 0.6135; 0.0602 0.6821 0.6097; 0.5650 0.1602 0.5131; 0.0665 0.3382 0.5092; 0.5664 0.6632 0.4907; 0.0649 0.8413 0.4869; 0.5601 0.3194 0.3904; 0.0590 0.1804 0.3865; 0.4336 0.8330 0.3812; 0.9324 0.6670 0.3773", "Hf": "0.7521 0.4781 0.5635; 0.2385 0.0153 0.5623; 0.7384 0.9862 0.4378; 0.2520 0.5234 0.4365"}}, "notes_on_the_results": {"doubts": ["It lies on another cut of the crystal than the one that breaks the fewest bonds, on which it ended higher or left its phase. Like films may lie on either cut, and a difference between them can be mainly due to that.", "Though it passes our marks, it may lie between the polar and antipolar phases, so its energy and stress aren't counted as its faces' own.", "The bare film that its change counts from lies on another cut of the crystal, so that change includes rearranging the film from one cut to the other.", "The bare film that its change counts from is only metastable, 0.49 J/m² over one that has left the phase, in r²SCAN+rVV10.", "It's so thin that its middle lacks one of the crystal's sorts of anion, so our marks don't show whether it keeps the crystal's polarisation, and no shift is given.", "No barrier towards the lower film was calculated, so this one may only rest on a shoulder on the way there."]}, "run_times": ["a crystal's r²SCAN+rVV10 relaxation in VASP, with steps from PET-MAD, 6 runs (12 atoms): 264 to 519 s each on 8 vCPUs (AMD EPYC).", "a search of the faces with the learned potential PET-MAD, 7 runs (12 to 24 atoms): 69 to 267 s each on 16 vCPUs (AMD EPYC, Intel Xeon).", "a film's r²SCAN+rVV10 relaxation in VASP, with steps from PET-MAD, 2 runs (12 atoms): 187 to 364 s each on 8 vCPUs (AMD EPYC).", "a film's r²SCAN+rVV10 relaxation in VASP, with steps from PET-MAD, 8 runs (24 atoms): 106 to 250 s each on 16 vCPUs (AMD EPYC, Intel Xeon).", "relaxations with the learned potential PET-MAD, 10 runs (12 to 24 atoms): 16 to 34 s each on 8 vCPUs (AMD EPYC, Intel Xeon).", "a film's single points in VASP, in r²SCAN+rVV10, r²SCAN, PBEsol and the LDA, with Bader's charges by critic2 (24 atoms): 98 s on 16 vCPUs (AMD EPYC).", "a film's one-shot HSE06 single point in VASP, after one in r²SCAN+rVV10, 2 runs (12 to 24 atoms): 94 to 276 s each on 16 vCPUs (AMD EPYC).", "a film's HSE06 single point in VASP, after one in r²SCAN+rVV10, 2 runs (12 to 24 atoms): 245 to 440 s each on 16 vCPUs (AMD EPYC).", "a crystal's single points in VASP, in r²SCAN+rVV10, r²SCAN, PBEsol and the LDA, with Bader's charges by critic2, 2 runs (12 atoms): 212 to 257 s each on 8 vCPUs (AMD EPYC).", "a crystal's one-shot HSE06 single point in VASP, after one in r²SCAN+rVV10, 3 runs (12 atoms): 124 to 157 s each on 8 vCPUs (AMD EPYC).", "a crystal's HSE06 single point in VASP, after one in r²SCAN+rVV10 (12 atoms): 361 s on 16 vCPUs (AMD EPYC).", "a crystal's HSE06 single point in VASP, after one in r²SCAN+rVV10, 2 runs (12 atoms): 583 to 599 s each on 32 vCPUs (AMD EPYC).", "a crystal's r²SCAN+rVV10 relaxation in VASP, with steps from PET-MAD, 3 runs (12 to 24 atoms): 415 to 482 s each on 16 vCPUs (AMD EPYC).", "a crystal's single points in VASP, in r²SCAN+rVV10, r²SCAN, PBEsol and the LDA, with Bader's charges by critic2 (12 atoms): 176 s on 16 vCPUs (AMD EPYC).", "a film's single points in VASP, in r²SCAN+rVV10, r²SCAN, PBEsol and the LDA, with Bader's charges by critic2 (12 atoms): 174 s on 8 vCPUs (AMD EPYC).", "a molecule's r²SCAN+rVV10 relaxation in VASP, and its single points in the other functionals (3 atoms): 457 s on 16 vCPUs (AMD EPYC)."]}